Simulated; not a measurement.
{"formula": "EuSn3", "space_group": "Pm-3m", "property": "plasma frequency and Fermi velocity", "method": {"name": "r²SCAN", "program": "The DFT code and BoltzTraP2 26.3.1", "known_error": "In our tests on 28 metals, its plasma frequencies missed the measured ones by 13% in the median and were mostly too high, most of all in the magnets Fe and FeSn, at 1.7 and 2.6 times the measured."}, "notes": ["BoltzTraP2 interpolated the bands from 11368 irreducible k-points. The sums over the Fermi surface are at 300 K, without spin–orbit coupling, averaged over magnetic domains. The plasma frequency is Drude's, unscreened. All electrons are taken to have one mean free path λ, which isn't calculated. Correlations that make electrons heavier are left out.", "These are the figures of the magnetic order that is given, and can change much with that order.", "The remaining notes are on the crystal's structure and ground state.", "r²SCAN puts Eu's filled 4f levels too high, which narrows the gap of a compound of divalent Eu or closes it, and its volume can be 5% too small.", "r²SCAN can choose the wrong magnetic order in a metal."], "caution": "The crystal's structure or ground state is in some doubt; see the notes after the results.", "values": {"plasma_frequency_eV": 4.22, "rms_fermi_velocity_1e5_m_per_s": 7.78, "resistivity_times_mean_free_path_1e-16_ohm_m2": 23.1}, "structure": {"cell": {"a": 4.756}, "sites": [["Eu", "1a", 0, 0, 0], ["Sn", "3c", 0, 0.5, 0.5]], "relaxed_in": "r²SCAN", "starting_structure": "a calculated one from the Materials Project"}, "ground_state": {"method": "r²SCAN", "program": "dft", "energy_above_hull_meV_per_atom": 0, "magnetic_order": "antiferromagnetic"}, "notes_on_the_results": {"notes": ["The remaining notes are on the crystal's structure and ground state.", "Learned potentials relaxed some other structures of this formula and put them higher, and DFT didn't calculate them, so one may still be lower."]}, "run_times": {"this_property": ["r²SCAN single point with band energies, 29 runs (8 atoms, 432 k-points, spin-polarised): from 12 s (bands at 50 k-points) to 47 s (bands at 947 k-points) on 16 vCPUs (AMD EPYC), summing to 16 min.", "BoltzTraP2, band interpolation and Boltzmann transport, 5 runs (8 atoms): from 9 s (10 bands, 50 irreducible k-points) to 35 s (12 bands, 1,575 irreducible k-points) on 4 vCPUs (Intel Xeon), summing to 1.7 min.", "BoltzTraP2, band interpolation and Boltzmann transport, 2 runs (8 atoms, 12 bands): 1.9 min (4,200 irreducible k-points) and 14 min (11,368 irreducible k-points) on 32 vCPUs (AMD EPYC).", "Together these used 13 vCPU-hours."]}}